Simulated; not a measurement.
{"formula": "CaPtAl", "space_group": "Pnma", "property": "vacancy", "of": {"defect": "Pt vacancy", "charge": 0}, "method": {"name": "r²SCAN supercell, relaxed in a fixed cell", "program": "dft", "known_error": "In 25 pure metals the vacancy's energy was 0.3 eV from the measured one on average and up to 1.1 eV off; no alloy or metallic compound was checked, and of magnetic compounds only two oxides, whose O vacancies were 0.3 and 0.9 eV too high."}, "notes": ["It is in a supercell of 48 atoms that repeats every 10.6 Å.", "In the compound the chemical potential of Pt is at most its element's, and wherever it is lower, the vacancy costs less by as much.", "The values leave out spin–orbit coupling."], "caution": "The crystal's structure or ground state is in some doubt; see the notes after the results.", "values": {"formation_energy_with_its_atom_put_in_its_element_eV": 2.98, "the_same_with_no_atom_moved_eV": 3.24, "element_as": "fcc Pt (space group Fm-3m)", "change_of_net_moment_muB": 0.0}, "structure": {"cell": {"a": 7.142, "b": 4.278, "c": 7.814}, "sites": [["Ca", "4c", 0.0246, 0.25, 0.1754], ["Pt", "4c", 0.2866, 0.25, 0.8802], ["Al", "4c", 0.1409, 0.25, 0.5627]], "relaxed_in": "r²SCAN", "starting_structure": "a measured one from the Crystallography Open Database"}, "ground_state": {"method": "r²SCAN", "program": "dft", "energy_above_hull_meV_per_atom": 0, "magnetic_order": "none"}, "notes_on_the_results": {"notes": ["Relaxing moves the nearest atoms: 4 Al by 0.07 to 0.21 Å outwards; 3 Ca by 0.07 Å inwards on average.", "A learned potential (PET-OMat) gave DFT its first guess, and found no other low minimum by pushing the atoms around this vacancy.", "The remaining notes are on the crystal's structure and ground state.", "Learned potentials relaxed some other structures of this formula and put them higher, and DFT didn't calculate them, so one may still be lower."]}, "run_times": {"this_property": ["The learned potential PET-OMat, relaxations of a supercell with a vacancy (47 atoms, 1 defect position): 19 s on 16 vCPUs (Intel Xeon).", "r²SCAN relaxation in a fixed cell, 2 runs (16 k-points, 4 steps): 23 s (47 atoms) and 29 s (48 atoms) on 16 vCPUs (AMD EPYC).", "r²SCAN single point, 5 runs: from 14 s (12 atoms, 768 k-points) to 2.3 min (47 atoms, 192 k-points) on 16 vCPUs (AMD EPYC), summing to 4.3 min.", "r²SCAN single point (12 atoms, 64 k-points): 14 s on 4 vCPUs (AMD EPYC).", "Together these used 89 vCPU-minutes.", "Its runs, timed or not, include those on the perfect crystal, but not any shared ones behind its element's energy."]}}